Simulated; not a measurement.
{"formula": "Ta8CN7", "space_group": "Fm-3m", "property": "lattice thermal conductivity", "of": {"temperature_K": 300}, "method": {"name": "harmonic phonons by finite displacements in r²SCAN", "program": "Our DFT code for the forces and phonopy 4.13 for the interpolation, with our own scripts for the force constants and sums", "known_error": "In our tests of r²SCAN, 11 of 136 crystals with a measured structure had an imaginary mode, and in 7 crystals whose lowest mode was at 20i to 73i cm⁻¹, VASP's lay within 9 cm⁻¹ of it."}, "notes": ["The electrons are smeared by 0.15 eV, which weakens any anomaly that comes from the Fermi surface.", "In a metal an imaginary mode can depend on the functional: in our test on a compound without moments, one of about 70i cm⁻¹ in r²SCAN was a real 75 in PBEsol.", "The k-points can move a metal's low modes far: in our tests a denser mesh raised one by half in one metal, and made a large imaginary one real in another.", "The values leave out spin–orbit coupling."], "caution": "Some of these results are doubtful; see the notes after them.", "structure": {"cell": {"a": 8.817}, "sites": [["Ta", "8c", 0.25, 0.25, 0.25], ["Ta", "24e", 0.2426, 0, 0], ["C", "4a", 0, 0, 0], ["N", "4b", 0.5, 0.5, 0.5], ["N", "24d", 0, 0.25, 0.25]], "relaxed_in": "r²SCAN", "starting_structure": "an ordered model of a disordered alloy, made by putting other elements into a structure from the Materials Project or the Crystallography Open Database and relaxing it with the learned potential PET-OMat"}, "values": {"conductivity_W_per_m_K": null}, "ground_state": {"method": "r²SCAN", "program": "our DFT code", "energy_above_hull_meV_per_atom": 325, "magnetic_order": "none"}, "notes_on_the_results": {"notes": ["No conductivity was calculated, since the Boltzmann equation needs every phonon to be real.", "The imaginary modes weren't calculated again with more k-points, although too few can make one where the bands are steep.", "There are imaginary modes at 3 of the 3 wavevectors that were calculated. The lowest calculated mode is 212i cm⁻¹ at Γ. It has 79% of its kinetic energy on Ta and 20% on N. N moves furthest. So the crystal, as calculated, would distort at 0 K, unless zero-point motion prevents it. Heat can make such a structure stable, which harmonic phonons can't show."]}, "run_times": {"this_property": ["Our DFT code, r²SCAN single point (16 atoms, 6×6×6 k-mesh): 9 s on 4 vCPUs (AMD EPYC).", "Our DFT code, r²SCAN single point, 17 runs: from 16 s (16 atoms, 6×6×6 k-mesh) to 37 s (32 atoms, 108 k-points) on 16 vCPUs, summing to 7.8 min.", "phonopy, phonon spectrum and thermal properties from given force constants (16 atoms): 2 s on 4 vCPUs (AMD EPYC).", "phonopy, phonon density of states from given force constants (16 atoms): 2 s on 4 vCPUs (AMD EPYC).", "Together these used 2.1 vCPU-hours."]}}